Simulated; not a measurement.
{"formula": "MnAgZn6", "space_group": "P4/mmm", "property": "magnetic moments under pressure", "method": {"name": "r²SCAN, from cells of slightly less and more volume with the shape and atoms relaxed, at 0 K", "program": "dft", "known_error": "In our tests of r²SCAN on three strongly magnetic metals, the net moment's fall with pressure was within 12% of the measured one in two of them, but three times too small in YFe₂, and in 29 crystals whose d ln m/d ln V was 1 or more, another meta-GGA found no magnetic order in half, and typically differed by a factor of two in the rest."}, "notes": ["The remaining notes are on the crystal's structure and ground state.", "r²SCAN can give a metal moments that are too large, or that the real one lacks, and can choose the wrong order."], "values": {"log_moment_slope_with_log_volume": null, "hydrostatic_bulk_modulus_GPa": null}, "structure": {"cell": {"a": 3.972, "c": 7.282}, "sites": [["Mn", "1a", 0, 0, 0], ["Ag", "1b", 0, 0, 0.5], ["Zn", "1c", 0.5, 0.5, 0], ["Zn", "1d", 0.5, 0.5, 0.5], ["Zn", "4i", 0, 0.5, 0.2432]], "relaxed_in": "r²SCAN", "starting_structure": "a calculated one from the Alexandria database"}, "ground_state": {"method": "r²SCAN", "program": "dft", "energy_above_hull_meV_per_atom": 28, "magnetic_order": "ferromagnetic"}, "notes_on_the_results": {"notes": ["Under pressure the cell has a strain that costs next to nothing, so no slope is given."]}, "run_times": {"this_property": ["r²SCAN relaxation in a fixed cell, 3 runs (8 atoms, 810 k-points, spin-polarised, 3 steps): 15 to 20 s each on 16 vCPUs (AMD EPYC), summing to 51 s."]}}